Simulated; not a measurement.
{"material": "amorphous Ti₀.₆La₀.₄O₁.₃₁N₀.₃₃ on 4H-SiC", "family": "amorphous insulators on GaN and silicon carbide", "design": {"channel": "4H-SiC", "host": "Ti", "guest": "La", "share": 0.4, "nitrogen": 0.2}, "what": "one periodic stack of amorphous Ti₀.₆La₀.₄O₁.₃₁N₀.₃₃ and 4H-SiC(0001), with two interfaces", "formula": "La14Ti21C120H24N14O54Si120", "method": "Quenched from the melt with the learned potential PET-MAD, and partly relaxed in r²SCAN with the channel's inner planes held. The barriers use this stack's line-up, HSE06 edges for the channel, and dielectric-dependent PBE0 edges for the vibrating glass. The channel is two mirrored halves, whose backs are capped with hydrogen and face each other across a gap.", "check_against_measurements": {"summary": "Barriers for holes were compared with 18 photoemission values from three groups, mostly of simple oxides on GaN. A change of insulator within one group's values was 0.63 eV off, against 1.03 eV for predicting no change, but among the metal oxides alone it was hardly better than predicting no change. Barriers for electrons failed the same check (1.6 eV off, no better than no change), and oxynitrides, the interface's own dipole and the other properties are unchecked.", "properties": {"barrier for holes": {"bar": "missed, with an error in a change of 0.63 eV, where 0.5 was allowed and predicting no change gives 1.03", "least_change_taken_as_resolved": "0.65 eV"}}, "failed": {"barrier for electrons": "an error in a change of 1.63 eV, against a bar of 0.50 and 1.60 for predicting no change"}}, "known_limit": "Against 12 measured cases on GaN and SiC, ten of this method's conduction edges were within about 0.8 eV, as often high as low. MgO's was about 3 eV too low, and that of an oxide of Al and Ti 1.5 eV too high. So a change in the barrier for electrons between insulators was no better than predicting none.", "caveats": ["By our own rule, a cell is partly crystallised if its cations' strongest Bragg peak is over half a perfect crystal's. Glassy ones have 0.15 to 0.4 of it, and some lie between.", "The hybrid's gaps of these glasses can miss those of real films by about 2 eV either way. Silica's is 9.9 eV against a measured 8.9 (Afanas'ev and Stesmans, 2000), and MgO's barriers on GaN are 2.3 eV for holes and 0.1 for electrons, against a measured 1.2 and 2.8 (Supardan and colleagues, 2019)."], "quench_ps": 13.8, "partly_crystallised": false, "strongest_bragg_peak_of_the_cations": 0.413, "barriers_ev": {"electrons": 0.042, "holes": 0.847}, "r2scan_gap_at_one_k_point_ev": 1.579, "largest_force_left_ev_angstrom": 0.075, "structure_from_learned_potential": {"lattice_angstrom": [[9.228, 5.328, 0.0], [-9.228, 5.328, 0.0], [0.0, 0.0, 43.79]], "sites_fractional": [["Si", 0.9972, 0.5042, 0.6233], ["Si", 0.1706, 0.8369, 0.6269], ["Si", 0.0029, 0.0025, 0.6266], ["Si", 0.1648, 0.3346, 0.626], ["Si", 0.3343, 0.6696, 0.6271], ["Si", 0.3371, 0.173, 0.627], ["Si", 0.5006, 0.5016, 0.625], ["Si", 0.6672, 0.8351, 0.6253], ["Si", 0.5067, 0.0062, 0.6272], ["Si", 0.6667, 0.3375, 0.6258], ["Si", 0.8356, 0.6704, 0.6247], ["Si", 0.8342, 0.1731, 0.624], ["C", 0.1688, 0.6698, 0.6116], ["C", 0.3379, 0.0051, 0.6131], ["C", 0.1684, 0.1683, 0.6121], ["C", 0.3337, 0.5023, 0.6124], ["C", 0.501, 0.8364, 0.6123], ["C", 0.5006, 0.3365, 0.6112], ["C", 0.6676, 0.669, 0.6112], ["C", 0.8351, 0.003, 0.6122], ["C", 0.6678, 0.1713, 0.6111], ["C", 0.8309, 0.5032, 0.6103], ["C", 0.0027, 0.8367, 0.612], ["C", 0.0009, 0.3378, 0.6104], ["Si", 0.1675, 0.6675, 0.5684], ["Si", 0.3343, 0.0011, 0.5691], ["Si", 0.1671, 0.1666, 0.5687], ["Si", 0.3332, 0.5003, 0.5686], ["Si", 0.4998, 0.8339, 0.5687], ["Si", 0.4998, 0.3336, 0.5682], ["Si", 0.6667, 0.6668, 0.568], ["Si", 0.8337, 0.0004, 0.5684], ["Si", 0.6664, 0.1673, 0.5681], ["Si", 0.8324, 0.5004, 0.5677], ["Si", 0.0007, 0.8341, 0.5685], ["Si", 0.0002, 0.334, 0.5678], ["C", 0.1667, 0.5, 0.5541], ["C", 0.3333, 0.8333, 0.5541], ["C", 0.1667, 1.0, 0.5541], ["C", 0.3333, 0.3333, 0.5541], ["C", 0.5, 0.6667, 0.5541], ["C", 0.5, 0.1667, 0.5541], ["C", 0.6667, 0.5, 0.5541], ["C", 0.8333, 0.8333, 0.5541], ["C", 0.6667, 1.0, 0.5541], ["C", 0.8333, 0.3333, 0.5541], ["C", 0.0, 0.6667, 0.5541], ["C", 0.0, 0.1667, 0.5541], ["Si", 0.1667, 0.5, 0.5108], ["Si", 0.3333, 0.8333, 0.5108], ["Si", 0.1667, 1.0, 0.5108], ["Si", 0.3333, 0.3333, 0.5108], ["Si", 0.5, 0.6667, 0.5108], ["Si", 0.5, 0.1667, 0.5108], ["Si", 0.6667, 0.5, 0.5108], ["Si", 0.8333, 0.8333, 0.5108], ["Si", 0.6667, 1.0, 0.5108], ["Si", 0.8333, 0.3333, 0.5108], ["Si", 0.0, 0.6667, 0.5108], ["Si", 0.0, 0.1667, 0.5108], ["C", 0.1667, 0.6667, 0.4964], ["C", 0.3333, 0.0, 0.4964], ["C", 0.1667, 0.1667, 0.4964], ["C", 0.3333, 0.5, 0.4964], ["C", 0.5, 0.8333, 0.4964], ["C", 0.5, 0.3333, 0.4964], ["C", 0.6667, 0.6667, 0.4964], ["C", 0.8333, 0.0, 0.4964], ["C", 0.6667, 0.1667, 0.4964], ["C", 0.8333, 0.5, 0.4964], ["C", 0.0, 0.8333, 0.4964], ["C", 0.0, 0.3333, 0.4964], ["Si", 0.1667, 0.6667, 0.4533], ["Si", 0.3333, 0.0, 0.4533], ["Si", 0.1667, 0.1667, 0.4533], ["Si", 0.3333, 0.5, 0.4533], ["Si", 0.5, 0.8333, 0.4533], ["Si", 0.5, 0.3333, 0.4533], ["Si", 0.6667, 0.6667, 0.4533], ["Si", 0.8333, 0.0, 0.4533], ["Si", 0.6667, 0.1667, 0.4533], ["Si", 0.8333, 0.5, 0.4533], ["Si", 0.0, 0.8333, 0.4533], ["Si", 0.0, 0.3333, 0.4533], ["C", 1.0, 0.5, 0.4391], ["C", 0.1667, 0.8333, 0.4391], ["C", 0.0, 0.0, 0.4391], ["C", 0.1667, 0.3333, 0.4391], ["C", 0.3333, 0.6667, 0.4391], ["C", 0.3333, 0.1667, 0.4391], ["C", 0.5, 0.5, 0.4391], ["C", 0.6667, 0.8333, 0.4391], ["C", 0.5, 1.0, 0.4391], ["C", 0.6667, 0.3333, 0.4391], ["C", 0.8333, 0.6667, 0.4391], ["C", 0.8333, 0.1667, 0.4391], ["Si", 1.0, 0.5, 0.3958], ["Si", 0.1667, 0.8333, 0.3958], ["Si", 0.0, 0.0, 0.3958], ["Si", 0.1667, 0.3333, 0.3958], ["Si", 0.3333, 0.6667, 0.3958], ["Si", 0.3333, 0.1667, 0.3958], ["Si", 0.5, 0.5, 0.3958], ["Si", 0.6667, 0.8333, 0.3958], ["Si", 0.5, 1.0, 0.3958], ["Si", 0.6667, 0.3333, 0.3958], ["Si", 0.8333, 0.6667, 0.3958], ["Si", 0.8333, 0.1667, 0.3958], ["C", 0.1667, 0.6667, 0.3814], ["C", 0.3333, 0.0, 0.3814], ["C", 0.1667, 0.1667, 0.3814], ["C", 0.3333, 0.5, 0.3814], ["C", 0.5, 0.8333, 0.3814], ["C", 0.5, 0.3333, 0.3814], ["C", 0.6667, 0.6667, 0.3814], ["C", 0.8333, 0.0, 0.3814], ["C", 0.6667, 0.1667, 0.3814], ["C", 0.8333, 0.5, 0.3814], ["C", 0.0, 0.8333, 0.3814], ["C", 0.0, 0.3333, 0.3814], ["H", 0.1667, 0.6667, 0.357], ["H", 0.3333, 0.0, 0.357], ["H", 0.1667, 0.1667, 0.357], ["H", 0.3333, 0.5, 0.357], ["H", 0.5, 0.8333, 0.357], ["H", 0.5, 0.3333, 0.357], ["H", 0.6667, 0.6667, 0.357], ["H", 0.8333, 0.0, 0.357], ["H", 0.6667, 0.1667, 0.357], ["H", 0.8333, 0.5, 0.357], ["H", 0.0, 0.8333, 0.357], ["H", 0.0, 0.3333, 0.357], ["Si", 0.9996, 0.4961, 0.9992], ["Si", 0.1645, 0.8297, 0.0001], ["Si", 0.9972, 0.9977, 0.9985], ["Si", 0.1687, 0.3348, 0.9999], ["Si", 0.3343, 0.6683, 0.0017], ["Si", 0.3271, 0.1599, 0.9994], ["Si", 0.5016, 0.4975, 0.0022], ["Si", 0.6664, 0.8327, 0.9984], ["Si", 0.4985, 0.9997, 0.9996], ["Si", 0.6688, 0.3348, 0.9984], ["Si", 0.8293, 0.6683, 0.9992], ["Si", 0.8294, 0.1628, 0.9977], ["C", 0.1656, 0.6641, 0.0144], ["C", 0.3317, 0.9973, 0.0143], ["C", 0.1636, 0.1654, 0.0133], ["C", 0.3338, 0.5001, 0.0146], ["C", 0.5016, 0.8346, 0.014], ["C", 0.4976, 0.3281, 0.0137], ["C", 0.6646, 0.6671, 0.0146], ["C", 0.8321, 0.9983, 0.0131], ["C", 0.6661, 0.1662, 0.0132], ["C", 0.8341, 0.5018, 0.0134], ["C", 0.9988, 0.8332, 0.0137], ["C", 0.9985, 0.3287, 0.0132], ["Si", 0.1662, 0.6663, 0.0576], ["Si", 0.3333, 0.9997, 0.0574], ["Si", 0.1657, 0.1662, 0.0572], ["Si", 0.3331, 0.4999, 0.0579], ["Si", 0.5008, 0.834, 0.0575], ["Si", 0.4998, 0.3319, 0.0573], ["Si", 0.6667, 0.6672, 0.0576], ["Si", 0.8332, 0.9997, 0.0569], ["Si", 0.6668, 0.1667, 0.0569], ["Si", 0.8335, 0.5005, 0.0569], ["Si", 0.9997, 0.8334, 0.0572], ["Si", 0.9993, 0.332, 0.057], ["C", 0.1667, 0.5, 0.0717], ["C", 0.3333, 0.8333, 0.0717], ["C", 0.1667, 1.0, 0.0717], ["C", 0.3333, 0.3333, 0.0717], ["C", 0.5, 0.6667, 0.0717], ["C", 0.5, 0.1667, 0.0717], ["C", 0.6667, 0.5, 0.0717], ["C", 0.8333, 0.8333, 0.0717], ["C", 0.6667, 1.0, 0.0717], ["C", 0.8333, 0.3333, 0.0717], ["C", 0.0, 0.6667, 0.0717], ["C", 0.0, 0.1667, 0.0717], ["Si", 0.1667, 0.5, 0.115], ["Si", 0.3333, 0.8333, 0.115], ["Si", 0.1667, 1.0, 0.115], ["Si", 0.3333, 0.3333, 0.115], ["Si", 0.5, 0.6667, 0.115], ["Si", 0.5, 0.1667, 0.115], ["Si", 0.6667, 0.5, 0.115], ["Si", 0.8333, 0.8333, 0.115], ["Si", 0.6667, 1.0, 0.115], ["Si", 0.8333, 0.3333, 0.115], ["Si", 0.0, 0.6667, 0.115], ["Si", 0.0, 0.1667, 0.115], ["C", 0.1667, 0.6667, 0.1294], ["C", 0.3333, 0.0, 0.1294], ["C", 0.1667, 0.1667, 0.1294], ["C", 0.3333, 0.5, 0.1294], ["C", 0.5, 0.8333, 0.1294], ["C", 0.5, 0.3333, 0.1294], ["C", 0.6667, 0.6667, 0.1294], ["C", 0.8333, 0.0, 0.1294], ["C", 0.6667, 0.1667, 0.1294], ["C", 0.8333, 0.5, 0.1294], ["C", 0.0, 0.8333, 0.1294], ["C", 0.0, 0.3333, 0.1294], ["Si", 0.1667, 0.6667, 0.1725], ["Si", 0.3333, 0.0, 0.1725], ["Si", 0.1667, 0.1667, 0.1725], ["Si", 0.3333, 0.5, 0.1725], ["Si", 0.5, 0.8333, 0.1725], ["Si", 0.5, 0.3333, 0.1725], ["Si", 0.6667, 0.6667, 0.1725], ["Si", 0.8333, 0.0, 0.1725], ["Si", 0.6667, 0.1667, 0.1725], ["Si", 0.8333, 0.5, 0.1725], ["Si", 0.0, 0.8333, 0.1725], ["Si", 0.0, 0.3333, 0.1725], ["C", 1.0, 0.5, 0.1867], ["C", 0.1667, 0.8333, 0.1867], ["C", 0.0, 0.0, 0.1867], ["C", 0.1667, 0.3333, 0.1867], ["C", 0.3333, 0.6667, 0.1867], ["C", 0.3333, 0.1667, 0.1867], ["C", 0.5, 0.5, 0.1867], ["C", 0.6667, 0.8333, 0.1867], ["C", 0.5, 1.0, 0.1867], ["C", 0.6667, 0.3333, 0.1867], ["C", 0.8333, 0.6667, 0.1867], ["C", 0.8333, 0.1667, 0.1867], ["Si", 1.0, 0.5, 0.23], ["Si", 0.1667, 0.8333, 0.23], ["Si", 0.0, 0.0, 0.23], ["Si", 0.1667, 0.3333, 0.23], ["Si", 0.3333, 0.6667, 0.23], ["Si", 0.3333, 0.1667, 0.23], ["Si", 0.5, 0.5, 0.23], ["Si", 0.6667, 0.8333, 0.23], ["Si", 0.5, 1.0, 0.23], ["Si", 0.6667, 0.3333, 0.23], ["Si", 0.8333, 0.6667, 0.23], ["Si", 0.8333, 0.1667, 0.23], ["C", 0.1667, 0.6667, 0.2444], ["C", 0.3333, 0.0, 0.2444], ["C", 0.1667, 0.1667, 0.2444], ["C", 0.3333, 0.5, 0.2444], ["C", 0.5, 0.8333, 0.2444], ["C", 0.5, 0.3333, 0.2444], ["C", 0.6667, 0.6667, 0.2444], ["C", 0.8333, 0.0, 0.2444], ["C", 0.6667, 0.1667, 0.2444], ["C", 0.8333, 0.5, 0.2444], ["C", 0.0, 0.8333, 0.2444], ["C", 0.0, 0.3333, 0.2444], ["H", 0.1667, 0.6667, 0.2688], ["H", 0.3333, 0.0, 0.2688], ["H", 0.1667, 0.1667, 0.2688], ["H", 0.3333, 0.5, 0.2688], ["H", 0.5, 0.8333, 0.2688], ["H", 0.5, 0.3333, 0.2688], ["H", 0.6667, 0.6667, 0.2688], ["H", 0.8333, 0.0, 0.2688], ["H", 0.6667, 0.1667, 0.2688], ["H", 0.8333, 0.5, 0.2688], ["H", 0.0, 0.8333, 0.2688], ["H", 0.0, 0.3333, 0.2688], ["Ti", 0.8027, 0.9366, 0.865], ["O", 0.0249, 0.7104, 0.79], ["N", 0.4815, 0.8196, 0.812], ["Ti", 0.5884, 0.5453, 0.8817], ["Ti", 0.6855, 0.1825, 0.692], ["Ti", 0.5005, 0.3219, 0.6916], ["Ti", 0.129, 0.56, 0.8758], ["O", 0.1732, 0.8411, 0.6636], ["O", 0.493, 0.9906, 0.9615], ["O", 0.5226, 0.1812, 0.7116], ["O", 0.2987, 0.9549, 0.9117], ["N", 0.5063, 0.6073, 0.7836], ["O", 0.9988, 0.1525, 0.7828], ["O", 0.9617, 0.5633, 0.8706], ["N", 0.6648, 0.3394, 0.6652], ["O", 0.9838, 0.1021, 0.8551], ["Ti", 0.8462, 0.5152, 0.6905], ["La", 0.4891, 0.2299, 0.9247], ["O", 0.0024, 0.4846, 0.9626], ["O", 0.3446, 0.6709, 0.9632], ["O", 0.108, 0.9184, 0.8459], ["La", 0.7781, 0.2972, 0.8623], ["N", 0.813, 0.6863, 0.9605], ["La", 0.482, 0.3139, 0.8186], ["O", 0.9142, 0.9305, 0.7408], ["La", 0.2303, 0.3413, 0.7566], ["Ti", 0.9923, 0.1688, 0.6827], ["O", 0.9867, 0.8311, 0.914], ["La", 0.1037, 0.9001, 0.7067], ["O", 0.8362, 0.1804, 0.6619], ["Ti", 0.3967, 0.0741, 0.7498], ["O", 0.613, 0.7092, 0.7198], ["O", 0.4096, 0.4983, 0.9075], ["O", 0.3543, 0.1983, 0.6646], ["Ti", 0.1848, 0.098, 0.8611], ["O", 0.3359, 0.6716, 0.6645], ["Ti", 0.6332, 0.8071, 0.7963], ["O", 0.442, 0.3926, 0.7284], ["O", 0.1855, 0.6478, 0.9128], ["Ti", 0.0346, 0.2695, 0.8206], ["O", 0.9936, 0.6372, 0.7154], ["O", 0.6736, 0.4663, 0.8481], ["La", 0.8969, 0.5632, 0.9297], ["O", 0.1932, 0.3552, 0.9612], ["Ti", 0.8716, 0.0671, 0.7476], ["La", 0.2413, 0.7243, 0.779], ["La", 0.1362, 0.5071, 0.6976], ["O", 0.6916, 0.9763, 0.7729], ["O", 0.7171, 0.0555, 0.7149], ["La", 0.436, 0.9405, 0.8664], ["O", 0.8324, 0.6727, 0.6632], ["O", 0.6737, 0.3425, 0.9615], ["O", 0.5356, 0.0177, 0.6645], ["O", 0.5773, 0.1465, 0.8306], ["Ti", 0.5547, 0.0355, 0.7969], ["O", 0.2822, 0.6024, 0.7371], ["N", 0.6414, 0.1384, 0.9043], ["O", 0.0455, 0.3639, 0.8768], ["O", 0.3807, 0.1673, 0.8655], ["Ti", 0.1449, 0.9655, 0.9339], ["O", 0.0041, 0.0081, 0.6649], ["Ti", 0.594, 0.5489, 0.7518], ["N", 0.36, 0.9797, 0.7889], ["Ti", 0.312, 0.8145, 0.9362], ["Ti", 0.3637, 0.5168, 0.9449], ["O", 0.1657, 0.1223, 0.9054], ["O", 0.3041, 0.1386, 0.9623], ["O", 0.4489, 0.5026, 0.8469], ["La", 0.0889, 0.9767, 0.7912], ["O", 0.2194, 0.1915, 0.8219], ["O", 0.7892, 0.8377, 0.8228], ["N", 0.8971, 0.3149, 0.815], ["La", 0.0159, 0.2127, 0.9215], ["La", 0.8323, 0.4022, 0.7688], ["O", 0.5121, 0.5047, 0.6637], ["O", 0.6634, 0.8163, 0.6631], ["O", 0.6826, 0.9923, 0.8559], ["N", 0.7279, 0.7337, 0.8863], ["O", 0.811, 0.9928, 0.9099], ["Ti", 0.6488, 0.0124, 0.9304], ["O", 0.6572, 0.4503, 0.9052], ["O", 0.6921, 0.5242, 0.7094], ["O", 0.9774, 0.5103, 0.6601], ["Ti", 0.3744, 0.5862, 0.8224], ["O", 0.6735, 0.8414, 0.9604], ["N", 0.6867, 0.4925, 0.7778], ["Ti", 0.8107, 0.8164, 0.9332], ["O", 0.3164, 0.8932, 0.7292], ["O", 0.996, 0.9949, 0.9598], ["La", 0.8804, 0.6757, 0.8341], ["O", 0.6035, 0.1851, 0.7682], ["O", 0.4832, 0.8512, 0.9122], ["La", 0.4826, 0.8318, 0.7054], ["O", 0.8189, 0.1505, 0.9601], ["N", 0.1418, 0.3236, 0.6645], ["O", 0.8302, 0.3536, 0.7121], ["N", 0.0177, 0.2333, 0.7229], ["O", 0.4976, 0.4942, 0.9642], ["N", 0.242, 0.1027, 0.7486], ["Ti", 0.662, 0.662, 0.6847], ["N", 0.1705, 0.8284, 0.9609], ["O", 0.2731, 0.6657, 0.8489], ["N", 0.2027, 0.4496, 0.8042]]}, "structure_after_r2scan": {"lattice_angstrom": [[9.228, 5.328, 0.0], [-9.228, 5.328, 0.0], [0.0, 0.0, 43.79]], "sites_fractional": [["Si", 0.997, 0.503, 0.6234], ["Si", 0.1701, 0.8355, 0.6271], ["Si", 0.0025, 0.0004, 0.6266], ["Si", 0.1639, 0.3325, 0.6262], ["Si", 0.3327, 0.6673, 0.6271], ["Si", 0.3366, 0.1714, 0.6272], ["Si", 0.4998, 0.4998, 0.6252], ["Si", 0.6661, 0.8329, 0.6256], ["Si", 0.5056, 0.0038, 0.6274], ["Si", 0.6664, 0.3354, 0.6261], ["Si", 0.8357, 0.6693, 0.6247], ["Si", 0.8335, 0.1711, 0.6243], ["C", 0.1681, 0.6686, 0.6116], ["C", 0.3374, 0.0037, 0.6132], ["C", 0.1681, 0.1668, 0.6122], ["C", 0.3332, 0.5005, 0.6125], ["C", 0.5001, 0.8345, 0.6124], ["C", 0.5003, 0.335, 0.6114], ["C", 0.6672, 0.6674, 0.6113], ["C", 0.8346, 0.0013, 0.6124], ["C", 0.6672, 0.1693, 0.6112], ["C", 0.8308, 0.502, 0.6104], ["C", 0.0023, 0.8353, 0.612], ["C", 0.0001, 0.3362, 0.6106], ["Si", 0.1674, 0.6673, 0.5685], ["Si", 0.3343, 0.0008, 0.5692], ["Si", 0.1671, 0.1664, 0.5688], ["Si", 0.333, 0.4999, 0.5688], ["Si", 0.4996, 0.8335, 0.5688], ["Si", 0.4999, 0.3333, 0.5683], ["Si", 0.6666, 0.6664, 0.5681], ["Si", 0.8335, 1.0, 0.5686], ["Si", 0.6664, 0.1671, 0.5683], ["Si", 0.8323, 0.5001, 0.5678], ["Si", 0.0006, 0.8339, 0.5685], ["Si", 0.0001, 0.3338, 0.568], ["C", 0.1667, 0.5, 0.5541], ["C", 0.3333, 0.8333, 0.5541], ["C", 0.1667, 1.0, 0.5541], ["C", 0.3333, 0.3333, 0.5541], ["C", 0.5, 0.6667, 0.5541], ["C", 0.5, 0.1667, 0.5541], ["C", 0.6667, 0.5, 0.5541], ["C", 0.8333, 0.8333, 0.5541], ["C", 0.6667, 1.0, 0.5541], ["C", 0.8333, 0.3333, 0.5541], ["C", 0.0, 0.6667, 0.5541], ["C", 0.0, 0.1667, 0.5541], ["Si", 0.1667, 0.5, 0.5108], ["Si", 0.3333, 0.8333, 0.5108], ["Si", 0.1667, 1.0, 0.5108], ["Si", 0.3333, 0.3333, 0.5108], ["Si", 0.5, 0.6667, 0.5108], ["Si", 0.5, 0.1667, 0.5108], ["Si", 0.6667, 0.5, 0.5108], ["Si", 0.8333, 0.8333, 0.5108], ["Si", 0.6667, 1.0, 0.5108], ["Si", 0.8333, 0.3333, 0.5108], ["Si", 0.0, 0.6667, 0.5108], ["Si", 0.0, 0.1667, 0.5108], ["C", 0.1667, 0.6667, 0.4964], ["C", 0.3333, 0.0, 0.4964], ["C", 0.1667, 0.1667, 0.4964], ["C", 0.3333, 0.5, 0.4964], ["C", 0.5, 0.8333, 0.4964], ["C", 0.5, 0.3333, 0.4964], ["C", 0.6667, 0.6667, 0.4964], ["C", 0.8333, 0.0, 0.4964], ["C", 0.6667, 0.1667, 0.4964], ["C", 0.8333, 0.5, 0.4964], ["C", 0.0, 0.8333, 0.4964], ["C", 0.0, 0.3333, 0.4964], ["Si", 0.1667, 0.6667, 0.4533], ["Si", 0.3333, 0.0, 0.4533], ["Si", 0.1667, 0.1667, 0.4533], ["Si", 0.3333, 0.5, 0.4533], ["Si", 0.5, 0.8333, 0.4533], ["Si", 0.5, 0.3333, 0.4533], ["Si", 0.6667, 0.6667, 0.4533], ["Si", 0.8333, 0.0, 0.4533], ["Si", 0.6667, 0.1667, 0.4533], ["Si", 0.8333, 0.5, 0.4533], ["Si", 0.0, 0.8333, 0.4533], ["Si", 0.0, 0.3333, 0.4533], ["C", 1.0, 0.5, 0.4391], ["C", 0.1667, 0.8333, 0.4391], ["C", 0.0, 0.0, 0.4391], ["C", 0.1667, 0.3333, 0.4391], ["C", 0.3333, 0.6667, 0.4391], ["C", 0.3333, 0.1667, 0.4391], ["C", 0.5, 0.5, 0.4391], ["C", 0.6667, 0.8333, 0.4391], ["C", 0.5, 1.0, 0.4391], ["C", 0.6667, 0.3333, 0.4391], ["C", 0.8333, 0.6667, 0.4391], ["C", 0.8333, 0.1667, 0.4391], ["Si", 1.0, 0.5, 0.3958], ["Si", 0.1667, 0.8333, 0.3958], ["Si", 0.0, 0.0, 0.3958], ["Si", 0.1667, 0.3333, 0.3958], ["Si", 0.3333, 0.6667, 0.3958], ["Si", 0.3333, 0.1667, 0.3958], ["Si", 0.5, 0.5, 0.3958], ["Si", 0.6667, 0.8333, 0.3958], ["Si", 0.5, 1.0, 0.3958], ["Si", 0.6667, 0.3333, 0.3958], ["Si", 0.8333, 0.6667, 0.3958], ["Si", 0.8333, 0.1667, 0.3958], ["C", 0.1667, 0.6667, 0.3814], ["C", 0.3333, 0.0, 0.3814], ["C", 0.1667, 0.1667, 0.3814], ["C", 0.3333, 0.5, 0.3814], ["C", 0.5, 0.8333, 0.3814], ["C", 0.5, 0.3333, 0.3814], ["C", 0.6667, 0.6667, 0.3814], ["C", 0.8333, 0.0, 0.3814], ["C", 0.6667, 0.1667, 0.3814], ["C", 0.8333, 0.5, 0.3814], ["C", 0.0, 0.8333, 0.3814], ["C", 0.0, 0.3333, 0.3814], ["H", 0.1667, 0.6667, 0.357], ["H", 0.3333, 0.0, 0.357], ["H", 0.1667, 0.1667, 0.357], ["H", 0.3333, 0.5, 0.357], ["H", 0.5, 0.8333, 0.357], ["H", 0.5, 0.3333, 0.357], ["H", 0.6667, 0.6667, 0.357], ["H", 0.8333, 0.0, 0.357], ["H", 0.6667, 0.1667, 0.357], ["H", 0.8333, 0.5, 0.357], ["H", 0.0, 0.8333, 0.357], ["H", 0.0, 0.3333, 0.357], ["Si", 0.9992, 0.4948, 0.9994], ["Si", 0.1646, 0.8286, 0.0003], ["Si", 0.9977, 0.9968, 0.999], ["Si", 0.1685, 0.3341, 0.0003], ["Si", 0.334, 0.6671, 0.0021], ["Si", 0.3272, 0.1592, 0.9997], ["Si", 0.5008, 0.4971, 0.0023], ["Si", 0.6665, 0.8317, 0.9989], ["Si", 0.4983, 0.9982, 0.9999], ["Si", 0.6677, 0.3334, 0.9985], ["Si", 0.829, 0.6669, 0.9996], ["Si", 0.8299, 0.1618, 0.9981], ["C", 0.1653, 0.6628, 0.0147], ["C", 0.332, 0.9967, 0.0145], ["C", 0.1639, 0.165, 0.0136], ["C", 0.3335, 0.4993, 0.0151], ["C", 0.5014, 0.8336, 0.0143], ["C", 0.4973, 0.3279, 0.0138], ["C", 0.6641, 0.6658, 0.0149], ["C", 0.8325, 0.9975, 0.0135], ["C", 0.666, 0.1653, 0.0133], ["C", 0.8335, 0.5004, 0.0136], ["C", 0.9989, 0.8323, 0.014], ["C", 0.9984, 0.328, 0.0134], ["Si", 0.1661, 0.666, 0.0576], ["Si", 0.3333, 0.9995, 0.0574], ["Si", 0.1656, 0.1661, 0.0572], ["Si", 0.333, 0.4998, 0.058], ["Si", 0.5008, 0.8338, 0.0575], ["Si", 0.4995, 0.3318, 0.0572], ["Si", 0.6665, 0.6669, 0.0577], ["Si", 0.8333, 0.9996, 0.0569], ["Si", 0.6667, 0.1665, 0.0568], ["Si", 0.8334, 0.5003, 0.0568], ["Si", 0.9996, 0.8331, 0.0572], ["Si", 0.9993, 0.3317, 0.057], ["C", 0.1667, 0.5, 0.0717], ["C", 0.3333, 0.8333, 0.0717], ["C", 0.1667, 1.0, 0.0717], ["C", 0.3333, 0.3333, 0.0717], ["C", 0.5, 0.6667, 0.0717], ["C", 0.5, 0.1667, 0.0717], ["C", 0.6667, 0.5, 0.0717], ["C", 0.8333, 0.8333, 0.0717], ["C", 0.6667, 1.0, 0.0717], ["C", 0.8333, 0.3333, 0.0717], ["C", 0.0, 0.6667, 0.0717], ["C", 0.0, 0.1667, 0.0717], ["Si", 0.1667, 0.5, 0.115], ["Si", 0.3333, 0.8333, 0.115], ["Si", 0.1667, 1.0, 0.115], ["Si", 0.3333, 0.3333, 0.115], ["Si", 0.5, 0.6667, 0.115], ["Si", 0.5, 0.1667, 0.115], ["Si", 0.6667, 0.5, 0.115], ["Si", 0.8333, 0.8333, 0.115], ["Si", 0.6667, 1.0, 0.115], ["Si", 0.8333, 0.3333, 0.115], ["Si", 0.0, 0.6667, 0.115], ["Si", 0.0, 0.1667, 0.115], ["C", 0.1667, 0.6667, 0.1294], ["C", 0.3333, 0.0, 0.1294], ["C", 0.1667, 0.1667, 0.1294], ["C", 0.3333, 0.5, 0.1294], ["C", 0.5, 0.8333, 0.1294], ["C", 0.5, 0.3333, 0.1294], ["C", 0.6667, 0.6667, 0.1294], ["C", 0.8333, 0.0, 0.1294], ["C", 0.6667, 0.1667, 0.1294], ["C", 0.8333, 0.5, 0.1294], ["C", 0.0, 0.8333, 0.1294], ["C", 0.0, 0.3333, 0.1294], ["Si", 0.1667, 0.6667, 0.1725], ["Si", 0.3333, 0.0, 0.1725], ["Si", 0.1667, 0.1667, 0.1725], ["Si", 0.3333, 0.5, 0.1725], ["Si", 0.5, 0.8333, 0.1725], ["Si", 0.5, 0.3333, 0.1725], ["Si", 0.6667, 0.6667, 0.1725], ["Si", 0.8333, 0.0, 0.1725], ["Si", 0.6667, 0.1667, 0.1725], ["Si", 0.8333, 0.5, 0.1725], ["Si", 0.0, 0.8333, 0.1725], ["Si", 0.0, 0.3333, 0.1725], ["C", 1.0, 0.5, 0.1867], ["C", 0.1667, 0.8333, 0.1867], ["C", 0.0, 0.0, 0.1867], ["C", 0.1667, 0.3333, 0.1867], ["C", 0.3333, 0.6667, 0.1867], ["C", 0.3333, 0.1667, 0.1867], ["C", 0.5, 0.5, 0.1867], ["C", 0.6667, 0.8333, 0.1867], ["C", 0.5, 1.0, 0.1867], ["C", 0.6667, 0.3333, 0.1867], ["C", 0.8333, 0.6667, 0.1867], ["C", 0.8333, 0.1667, 0.1867], ["Si", 1.0, 0.5, 0.23], ["Si", 0.1667, 0.8333, 0.23], ["Si", 0.0, 0.0, 0.23], ["Si", 0.1667, 0.3333, 0.23], ["Si", 0.3333, 0.6667, 0.23], ["Si", 0.3333, 0.1667, 0.23], ["Si", 0.5, 0.5, 0.23], ["Si", 0.6667, 0.8333, 0.23], ["Si", 0.5, 1.0, 0.23], ["Si", 0.6667, 0.3333, 0.23], ["Si", 0.8333, 0.6667, 0.23], ["Si", 0.8333, 0.1667, 0.23], ["C", 0.1667, 0.6667, 0.2444], ["C", 0.3333, 0.0, 0.2444], ["C", 0.1667, 0.1667, 0.2444], ["C", 0.3333, 0.5, 0.2444], ["C", 0.5, 0.8333, 0.2444], ["C", 0.5, 0.3333, 0.2444], ["C", 0.6667, 0.6667, 0.2444], ["C", 0.8333, 0.0, 0.2444], ["C", 0.6667, 0.1667, 0.2444], ["C", 0.8333, 0.5, 0.2444], ["C", 0.0, 0.8333, 0.2444], ["C", 0.0, 0.3333, 0.2444], ["H", 0.1667, 0.6667, 0.2688], ["H", 0.3333, 0.0, 0.2688], ["H", 0.1667, 0.1667, 0.2688], ["H", 0.3333, 0.5, 0.2688], ["H", 0.5, 0.8333, 0.2688], ["H", 0.5, 0.3333, 0.2688], ["H", 0.6667, 0.6667, 0.2688], ["H", 0.8333, 0.0, 0.2688], ["H", 0.6667, 0.1667, 0.2688], ["H", 0.8333, 0.5, 0.2688], ["H", 0.0, 0.8333, 0.2688], ["H", 0.0, 0.3333, 0.2688], ["Ti", 0.8066, 0.9347, 0.8657], ["O", 0.0271, 0.7006, 0.7905], ["N", 0.488, 0.8161, 0.814], ["Ti", 0.5883, 0.5403, 0.8815], ["Ti", 0.6837, 0.1764, 0.6921], ["Ti", 0.5007, 0.3182, 0.6915], ["Ti", 0.1295, 0.5557, 0.8766], ["O", 0.1721, 0.8385, 0.6637], ["O", 0.4922, 0.987, 0.9618], ["O", 0.5246, 0.1805, 0.7122], ["O", 0.2991, 0.9494, 0.9119], ["N", 0.5032, 0.6026, 0.7835], ["O", 0.9981, 0.1447, 0.7831], ["O", 0.9633, 0.5625, 0.8718], ["N", 0.6657, 0.3375, 0.6655], ["O", 0.99, 0.1001, 0.8556], ["Ti", 0.8437, 0.509, 0.6902], ["La", 0.4856, 0.2262, 0.9248], ["O", 0.0009, 0.4835, 0.9628], ["O", 0.3438, 0.669, 0.9638], ["O", 0.1125, 0.9128, 0.8468], ["La", 0.7782, 0.2934, 0.8633], ["N", 0.8135, 0.6841, 0.9609], ["La", 0.486, 0.3067, 0.8185], ["O", 0.9152, 0.9231, 0.742], ["La", 0.2332, 0.3355, 0.7571], ["Ti", 0.9919, 0.1635, 0.6825], ["O", 0.9855, 0.8282, 0.9147], ["La", 0.1021, 0.8931, 0.7069], ["O", 0.835, 0.176, 0.6623], ["Ti", 0.3981, 0.0669, 0.75], ["O", 0.6178, 0.7078, 0.7201], ["O", 0.4073, 0.4909, 0.9075], ["O", 0.3531, 0.195, 0.665], ["Ti", 0.1902, 0.0938, 0.8613], ["O", 0.3313, 0.666, 0.6647], ["Ti", 0.635, 0.803, 0.7966], ["O", 0.4436, 0.3867, 0.729], ["O", 0.1913, 0.6436, 0.9131], ["Ti", 0.0326, 0.2613, 0.8204], ["O", 0.9913, 0.6312, 0.7159], ["O", 0.6767, 0.4641, 0.848], ["La", 0.8956, 0.5607, 0.93], ["O", 0.1924, 0.3537, 0.9617], ["Ti", 0.8735, 0.061, 0.7482], ["La", 0.2425, 0.7163, 0.7789], ["La", 0.1311, 0.5001, 0.6979], ["O", 0.693, 0.9741, 0.7738], ["O", 0.7124, 0.0503, 0.7155], ["La", 0.4383, 0.9331, 0.8671], ["O", 0.8323, 0.6699, 0.6634], ["O", 0.6703, 0.3401, 0.9618], ["O", 0.5337, 0.0141, 0.6648], ["O", 0.5774, 0.1401, 0.8313], ["Ti", 0.5583, 0.0326, 0.7973], ["O", 0.2801, 0.5943, 0.7368], ["N", 0.6431, 0.1368, 0.9054], ["O", 0.0392, 0.3598, 0.8802], ["O", 0.3854, 0.1635, 0.8662], ["Ti", 0.1451, 0.961, 0.9346], ["O", 0.0024, 0.0027, 0.6651], ["Ti", 0.5938, 0.5467, 0.7515], ["N", 0.3613, 0.97, 0.7892], ["Ti", 0.3147, 0.8133, 0.9368], ["Ti", 0.3617, 0.5158, 0.9444], ["O", 0.1714, 0.1188, 0.9057], ["O", 0.3043, 0.1369, 0.9627], ["O", 0.4494, 0.4961, 0.847], ["La", 0.0925, 0.9697, 0.7915], ["O", 0.225, 0.1831, 0.8215], ["O", 0.789, 0.8322, 0.8236], ["N", 0.8998, 0.3132, 0.8152], ["La", 0.0189, 0.2055, 0.9224], ["La", 0.8357, 0.4073, 0.7679], ["O", 0.5111, 0.5012, 0.6639], ["O", 0.6605, 0.8122, 0.6633], ["O", 0.6904, 0.9953, 0.8569], ["N", 0.7258, 0.7295, 0.8872], ["O", 0.812, 0.988, 0.9105], ["Ti", 0.6503, 0.0096, 0.9311], ["O", 0.6569, 0.4459, 0.9051], ["O", 0.6907, 0.5202, 0.7094], ["O", 0.9774, 0.5079, 0.6603], ["Ti", 0.3758, 0.5787, 0.8223], ["O", 0.6739, 0.8384, 0.9611], ["N", 0.6876, 0.4915, 0.7775], ["Ti", 0.8095, 0.8115, 0.9337], ["O", 0.3176, 0.8878, 0.729], ["O", 0.9982, 0.9927, 0.9604], ["La", 0.8839, 0.6715, 0.835], ["O", 0.602, 0.1842, 0.7696], ["O", 0.4863, 0.8466, 0.913], ["La", 0.4806, 0.8253, 0.7044], ["O", 0.821, 0.1476, 0.9606], ["N", 0.1403, 0.319, 0.6649], ["O", 0.8313, 0.3493, 0.712], ["N", 0.0165, 0.2239, 0.7231], ["O", 0.4955, 0.4959, 0.9643], ["N", 0.2445, 0.0958, 0.7492], ["Ti", 0.6632, 0.6587, 0.6845], ["N", 0.17, 0.8248, 0.9612], ["O", 0.2727, 0.6562, 0.849], ["N", 0.2043, 0.4383, 0.8048]]}, "definitions": "The barrier for holes is the channel's valence edge less the insulator's, and that for electrons is the insulator's conduction edge less the channel's. By our own rule, the glass's valence edge passes over one filled level for every 20 anions, which in oxides usually puts it 0.2 to 0.7 eV under the highest, and with nitrogen can put it further. Its conduction edge passes over up to as many empty levels that are spread over fewer than ten atoms.", "run_times": ["r²SCAN and HSE06 on the channel's crystal (8 atoms): 8 s on 16 vCPUs (Intel Xeon).", "melt, quench and vibrations of the glass with PET-MAD, 6 runs (100 atoms): 874 to 1,607 s each on 4 vCPUs (Intel Xeon).", "r²SCAN relaxation of the glass in the DFT code, 6 runs (100 atoms): 153 to 764 s each on 16 vCPUs (AMD EPYC, Intel Xeon).", "levels of the glass in the DFT code, once with HSE06 and twice with dielectric-dependent PBE0, 6 runs (100 atoms): 286 to 585 s each on 16 vCPUs (AMD EPYC, Intel Xeon).", "melt and quench of the insulator on the channel with PET-MAD, 10 runs (271 atoms): 593 to 1,262 s each on 16 vCPUs (AMD EPYC, Intel Xeon).", "r²SCAN relaxation of the stack in the DFT code, 10 runs (367 atoms): 201 to 1,029 s each on 16 vCPUs (AMD EPYC, Intel Xeon)."]}